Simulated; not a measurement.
{"material": "A monolayer of In₂SSe₂ (S–In–Se–In–Se from the bottom), of α-In₂Se₃'s type", "series": ["Monolayers of α-In₂Se₃'s type, with X–In–Se–In–Se from the bottom: the element X changes", "Monolayers of α-In₂Se₃'s type, with S–X–Se–X–Se from the bottom: the element X changes", "Monolayers of α-In₂Se₃'s type, with S–In–X–In–Se from the bottom: the element X changes", "Monolayers of α-In₂Se₃'s type, with S–In–Se–In–X from the bottom: the element X changes"], "method": "Plane-wave PAW DFT in VASP, with static nuclei and a dipole correction, for a free-standing layer. It's relaxed in r²SCAN+rVV10 at 500 eV and 9×9 k-points, and everything is relaxed again in each of r²SCAN, PBEsol and LDA. In PBEsol and LDA, in which some of its forms have small gaps, the energies of its path and forms are instead from single points on those structures, with 18×18 k-points. The polar form's lattice is relaxed. HSE06 gives single points on the r²SCAN+rVV10 structures, at 350 eV and 6×6 k-points. Levels are generalised Kohn–Sham ones, on the mesh and the lines of symmetry, or for HSE06 on its mesh and at the main method's edges and valleys. Spin–orbit coupling is left out unless it's named, and starts with spin were tried in r²SCAN+rVV10. The layer's type of structure is assumed, and it may never have been made in that form. The polar form is tested by shaking it and relaxing it again without symmetry, in one cell. A reversal is the same in every cell, on the polar form's lattice. Its path is a climbing-image elastic band without symmetry, by way of the lowest of several forms that lie midway between the polarities. Any other of those that lies under that band's top gets a band too, and the lowest top, to within 1%, is the barrier. It's tested for a lower way beside it, by its curvatures or, if it's a midway form, by a shake. HSE06's barrier is the summit of a curve through its energies and slopes at every point of r²SCAN+rVV10's path, and not its own saddle's. Real layers switch by nuclei and moving walls, so the barrier gives no coercive field or Curie temperature. The FFT grids are set by hand, so that compared runs share them, and VASP warns wherever one is under its accurate size.", "definitions": "The cell is hexagonal, with 5 atoms. In the polar form the planes are stacked as AbBcA from the bottom, so that the lower metal is fourfold and the upper one sixfold, and reversal swaps those. The polar shift is the middle anion's height over the metals' mean. A metal counts as sixfold if its second distance to that anion is under 1.38 times its first, unless both metals' are over 1.3 times and they have slid over 0.3 of the lattice constant from the stacking AbCaB. The potential's step is the electrostatic potential in the vacuum above less that below, and so is positive where the dipole points up. An electron's vacuum level is that much higher below than above. The polarisation is the dipole per area, which is ε₀ times the step. The barrier is the top of the path over the polar form, with that form's lattice held.", "known_errors": ["Against measurements, r²SCAN+rVV10's mean absolute error, as a share of their mean, is 0.4% for lattice constants (16 values; 8% in changes between like cases, with 15 of 16 the right way; mark met); 21% for polar displacements in the types of NbOI₂ and CuInP₂S₆ (8 values, mostly too low; 33% in changes between like cases, with 5 of 5 the right way; mark missed); 5% for the metals' pairing in NbOI₂'s type (3 values, mostly too high; 16% in changes between like cases, with 3 of 3 the right way; mark met); and it's right on whether one cell is polar, antipolar or centred for 17 of 17 compounds (mark met). The marks are our own, and were set beforehand. Nearly all those measurements are of bulk crystals, and some at room temperature. They don't include the lattices of SnS, SnSe, GeS or GeSe, on which the methods differ far more.", "Polarisations and barriers weren't checked against measurements. In an early sample of these monolayers, r²SCAN+rVV10's barriers differ from the RPA's by 4.6% (4 cases, mostly above, and 8% at worst). A barrier depends steeply on the lattice. Repeats with other shakes and four times the search found no lower form, and moved the relaxed barriers by up to 0.2 meV a cell in SnS, GeSe and In₂Se₃, and 2.5 meV (0.9%) in CuInP₂S₆.", "In an early sample, Quantum ESPRESSO differs from VASP by 0.1% (2 cases, mostly below, and 0.8% at worst) in the polarisation, and 3.0% (2 cases, and 47% at worst) in the barrier. Each such percentage is the sum of the differences' sizes over the sum of the values'. A later case can differ by more than the sample's worst.", "Band edges and gaps weren't checked against measurements. These methods' gaps, HSE06's included, are usually under a free layer's quasiparticle gap."], "doubts": ["Some of these results are doubtful; see the notes after them."], "verdict": {"r²SCAN+rVV10": "The polar form is a local minimum.", "r²SCAN": "The polar form is a local minimum.", "PBEsol": "The polar form is a local minimum.", "LDA": "The polar form is a local minimum.", "methods_agree_on_whether_it_has_a_stable_polar_form": "yes", "lower_forms": "Another form, listed below or met on the path of reversal, lies under it by at least 49 meV a cell in r²SCAN+rVV10, 6 meV a cell in r²SCAN, 63 meV a cell in PBEsol and 81 meV a cell in LDA."}, "form_relaxed_from_a_polar_start": {"r²SCAN+rVV10": {"lattice_A": [3.972], "thickness_A": 6.64, "polar_shift_A": 0.402}, "r²SCAN": {"lattice_A": [3.993], "thickness_A": 6.63, "polar_shift_A": 0.404}, "PBEsol": {"lattice_A": [3.963], "thickness_A": 6.64, "polar_shift_A": 0.419}, "LDA": {"lattice_A": [3.925], "thickness_A": 6.6, "polar_shift_A": 0.416}, "r²SCAN+rVV10_bonds_A": ["In: 1 Se at 2.51, 3 S at 2.54", "In: 3 Se at 2.66, 3 Se at 2.86"], "polarisation_pC_per_m": {"r²SCAN+rVV10": -11.27, "r²SCAN": -11.15, "PBEsol": -9.77, "LDA": -10.08, "HSE06": -11.54}, "potential's_step_V": {"r²SCAN+rVV10": -1.273, "r²SCAN": -1.259, "PBEsol": -1.103, "LDA": -1.139, "HSE06": -1.304}, "gap_eV": {"r²SCAN+rVV10": 0.884, "r²SCAN": 0.884, "PBEsol": 0.5, "PBEsol with spin–orbit coupling": 0.438, "LDA": 0.45, "HSE06": 1.263}, "valence_and_conduction_edges_against_the_vacuum_above_eV": {"r²SCAN+rVV10": [-6.615, -5.731], "r²SCAN": [-6.627, -5.743], "PBEsol": [-6.237, -5.737], "PBEsol with spin–orbit coupling": [-6.156, -5.718], "LDA": [-6.383, -5.933], "HSE06": [-6.867, -5.604]}, "their_places": {"r²SCAN+rVV10": ["0.26 of the way from Γ to M", "Γ"], "PBEsol with spin–orbit coupling": ["Γ", "Γ"], "HSE06": ["0.26 of the way from Γ to M", "Γ"]}}, "reversed_form_on_the_same_lattice": {"energy_meV_per_cell": {"r²SCAN+rVV10": 6.8, "r²SCAN": 6.7, "PBEsol": 8.3, "LDA": 6.6, "HSE06": 9.1}, "potential's_step_V": {"r²SCAN+rVV10": 1.571, "r²SCAN": 1.555, "PBEsol": 1.466, "LDA": 1.486, "HSE06": 1.62}, "r²SCAN+rVV10_bonds_A": ["In: 3 S at 2.57, 3 Se at 2.86", "In: 1 Se at 2.50, 3 Se at 2.62"], "gap_eV": {"r²SCAN+rVV10": 1.43, "r²SCAN": 1.412, "PBEsol": 1.001, "PBEsol with spin–orbit coupling": 0.923, "LDA": 0.972, "HSE06": 1.824}, "valence_and_conduction_edges_against_the_vacuum_above_eV": {"r²SCAN+rVV10": [-5.474, -4.044], "r²SCAN": [-5.481, -4.069], "PBEsol": [-5.208, -4.206], "PBEsol with spin–orbit coupling": [-5.125, -4.202], "LDA": [-5.342, -4.37], "HSE06": [-5.72, -3.896]}, "their_places": {"r²SCAN+rVV10": ["0.30 of the way from Γ to M", "Γ"], "PBEsol with spin–orbit coupling": ["Γ", "Γ"], "HSE06": ["0.30 of the way from Γ to M", "Γ"]}}, "other_forms'_energies_on_that_lattice_meV_per_cell": {"with sixfold metals and the middle anion centred (AbCaB)": {"r²SCAN+rVV10": 24.33, "r²SCAN": 84.56, "PBEsol": 6.11, "LDA": -20.53, "HSE06": 131.92}, "with sixfold metals and the middle anion off-centre": {"r²SCAN+rVV10": -27.74, "r²SCAN": 15.95, "PBEsol": -39.89, "LDA": -60.01}, "polar, but stacked as AbBaC": {"r²SCAN+rVV10": 3.59, "r²SCAN": 2.96, "PBEsol": 5.06, "LDA": 6.53}}, "other_forms'_energies_on_their_own_lattices_meV_per_cell": {"with sixfold metals and the middle anion centred (AbCaB)": {"r²SCAN+rVV10": -9.31, "r²SCAN": 48.02, "PBEsol": -27.89, "LDA": -50.95}, "with sixfold metals and the middle anion off-centre": {"r²SCAN+rVV10": -49.18, "r²SCAN": -5.6, "PBEsol": -62.61, "LDA": -80.7}, "polar, but stacked as AbBaC": {"r²SCAN+rVV10": 3.49, "r²SCAN": 2.88, "PBEsol": 4.94, "LDA": 6.37}, "with the polarity reversed": {"r²SCAN+rVV10": 6.78, "r²SCAN": 6.72, "PBEsol": 8.31, "LDA": 6.64}}, "reversal_with_the_lattice_held": {"barrier_meV_per_cell": {"r²SCAN+rVV10": 31.81, "r²SCAN": 47.71, "PBEsol": 36.3, "LDA": 33.31, "HSE06": 56.4}, "barrier_back_from_the_reversed_form_meV_per_cell": {"r²SCAN+rVV10": 25.05, "r²SCAN": 41.01, "PBEsol": 28.01, "LDA": 26.69}, "deeper_well": "In r²SCAN+rVV10, PBEsol and LDA this path passes through a deeper well, out of which the climb is greater than the barrier.", "methods_agree_that_the_top_is_above_the_polar_form": "yes", "route": {"r²SCAN+rVV10": "Relaxed along its whole length. On part of it both metals are sixfold. Another band has its top at 31.9 meV.", "r²SCAN": "Relaxed along its whole length. On part of it both metals are sixfold.", "PBEsol": "Relaxed along its whole length. On part of it both metals are sixfold. Another band has its top at 36.3 meV.", "LDA": "Relaxed along its whole length. On part of it both metals are sixfold. Another band has its top at 33.4 meV."}, "r²SCAN+rVV10_path": {"distance_over_all_atoms_A": [0.0, 0.38, 0.77, 1.15, 1.54, 1.92, 2.3, 2.63, 3.04, 3.43, 3.81, 4.2, 4.58, 4.97], "energy_meV_per_cell": [0.0, 5.8, 17.3, 24.3, 18.0, -3.5, -24.1, -19.9, 2.7, 25.1, 31.8, 24.6, 12.8, 6.8], "HSE06_energy_meV_per_cell": [0.0, 7.4, 24.1, 39.9, 46.6, 40.9, 39.8, 46.7, 49.6, 56.3, 50.6, 34.3, 17.0, 9.1], "polar_shift_A": [0.4, 0.39, 0.36, 0.3, 0.22, 0.13, 0.05, -0.02, -0.12, -0.21, -0.29, -0.35, -0.38, -0.4], "potential's_step_V": [-1.27, -1.25, -1.16, -1.01, -0.77, -0.45, -0.1, 0.22, 0.72, 1.03, 1.28, 1.45, 1.54, 1.57], "bonds_at_the_top_A": ["In: 1 S at 2.54, 1 S at 2.58, 1 S at 2.59, 1 Se at 2.82, 1 Se at 2.83, 1 Se at 3.05", "In: 1 Se at 2.52, 1 Se at 2.60, 2 Se at 2.64"], "largest_force_left_at_the_top_eV_per_A": 0.014}}, "other_forms_in_larger_cells": {"search": "The learned potential PET-MAD relaxed 96 shaken starts in cells of 1×1, 2×1, 1×2, 3×1 and 2×2, on the polar form's lattice. r²SCAN+rVV10 then roughly relaxed its lowest other forms, which can lead back to one that is listed above.", "r²SCAN+rVV10": [{"cell": "1×1", "energy_over_the_polar_form_meV_per_cell": -25.0, "space_group_within_0.1_A": "P1", "size_of_its_step_V": 0.14, "thickness_A": 6.28}, {"cell": "3×1", "energy_over_the_polar_form_meV_per_cell": -29.0, "space_group_within_0.1_A": "P1", "size_of_its_step_V": 0.1, "thickness_A": 6.31}]}, "r²SCAN+rVV10_structure_relaxed_from_a_polar_start": {"cell_A": [[3.4397, -1.9859, 0.0], [3.4397, 1.9859, 0.0], [0.0, 0.0, 21.0]], "fractional_positions": {"S": "0.0000 0.0000 0.3418", "In": "0.3333 0.3333 0.3937; 0.6667 0.6667 0.5943", "Se": "0.3333 0.3333 0.5132; 0.0000 0.0000 0.6581"}}, "notes_on_the_results": {"doubts": ["At HSE06's coarser settings r²SCAN+rVV10's energy with no polar shift is 29.1 meV, in place of 24.3, so HSE06's is rough."]}, "run_times": ["r²SCAN+rVV10 relaxation in VASP, 9 runs (5 atoms): 86 to 440 s each on 8 vCPUs (AMD EPYC, Intel Xeon).", "r²SCAN+rVV10 single point and bands in VASP, 2 runs (5 atoms): 90 to 117 s each on 16 vCPUs (AMD EPYC, Intel Xeon).", "r²SCAN+rVV10 relaxation in VASP, 13 runs (5 atoms): 184 to 1,905 s each on 16 vCPUs (AMD EPYC, Intel Xeon).", "r²SCAN+rVV10 elastic band in VASP, 4 runs (5 atoms): 851 to 1,998 s each on 32 vCPUs (AMD EPYC, Intel Xeon).", "r²SCAN relaxation in VASP, 8 runs (5 atoms): 74 to 345 s each on 8 vCPUs (AMD EPYC, Intel Xeon).", "r²SCAN single point and bands in VASP, 2 runs (5 atoms): 102 to 110 s each on 16 vCPUs (AMD EPYC).", "r²SCAN relaxation in VASP, 11 runs (5 atoms): 418 to 1,837 s each on 16 vCPUs (AMD EPYC, Intel Xeon).", "r²SCAN elastic band in VASP, 2 runs (5 atoms): 410 to 1,826 s each on 32 vCPUs (AMD EPYC, Intel Xeon).", "PBEsol relaxation in VASP, 20 runs (5 atoms): 48 to 1,853 s each on 8 vCPUs (AMD EPYC, Intel Xeon).", "PBEsol single point and bands in VASP, 2 runs (5 atoms): 56 to 74 s each on 8 vCPUs (AMD EPYC).", "PBEsol single point and bands with spin–orbit coupling in VASP, 2 runs (5 atoms): 194 to 260 s each on 16 vCPUs (AMD EPYC).", "PBEsol elastic band in VASP, 2 runs (5 atoms): 953 to 2,062 s each on 32 vCPUs (AMD EPYC).", "PBEsol single points in VASP, 8 runs (5 atoms): 35 to 75 s each on 8 vCPUs (AMD EPYC, Intel Xeon).", "PBEsol single points in VASP, 21 runs (5 atoms): 65 to 233 s each on 16 vCPUs (AMD EPYC, Intel Xeon).", "LDA relaxation in VASP, 21 runs (5 atoms): 35 to 1,855 s each on 8 vCPUs (AMD EPYC, Intel Xeon).", "LDA single point and bands in VASP, 2 runs (5 atoms): 50 to 75 s each on 8 vCPUs (AMD EPYC).", "LDA elastic band in VASP, 2 runs (5 atoms): 914 to 1,075 s each on 32 vCPUs (AMD EPYC, Intel Xeon).", "LDA single points in VASP, 8 runs (5 atoms): 31 to 75 s each on 8 vCPUs (AMD EPYC, Intel Xeon).", "LDA single points in VASP, 21 runs (5 atoms): 56 to 224 s each on 16 vCPUs (AMD EPYC, Intel Xeon).", "HSE06 single point in VASP, 17 runs (5 atoms): 217 to 907 s each on 32 vCPUs (AMD EPYC, Intel Xeon).", "r²SCAN+rVV10 single points with spin in VASP (5 atoms): 445 s on 16 vCPUs (AMD EPYC).", "r²SCAN+rVV10 single points with spin in VASP (5 atoms): 240 s on 8 vCPUs (AMD EPYC).", "a search for other forms with the learned potential PET-MAD (20 atoms): 97 s on 16 vCPUs (Intel Xeon).", "r²SCAN+rVV10 single points in VASP (5 atoms): 29 s on 8 vCPUs (AMD EPYC).", "r²SCAN+rVV10 relaxation in VASP (15 atoms): 459 s on 32 vCPUs (AMD EPYC).", "r²SCAN+rVV10 single points in VASP (15 atoms): 209 s on 16 vCPUs (AMD EPYC)."]}